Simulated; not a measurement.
{"formula": "K3Sm2YSe6", "space_group": "C2/m", "property": "band gap", "method": {"name": "HSE06, without phonons or spin–orbit coupling", "program": "our DFT code", "known_error": "In our tests on six semiconductors with 4f electrons in the core, HSE06's gap was narrower than the measured one, mostly an edge of absorption, by 0.35 eV on average and by up to 0.6."}, "notes": ["HSE06's band edges were sought on its k-mesh, at points where the ground state's bands lie at or near their edges, and where its own levels pointed to a narrower gap. So a place that symmetry doesn't fix is usually taken from those bands, and is only rough.", "Real 4f levels can lie within the gap, and absorb light below it.", "Coordinates of k are in the reciprocal axes of the conventional cell.", "The remaining notes are on the crystal's structure and ground state.", "Sm is calculated as trivalent, with its 4f electrons held in the core, so their moment and levels are left out. Its PAW file is pslibrary's, regenerated with an added f projector that was set by agreement with VASP.", "Sm's empty 4f level may really lie below the conduction band, and narrow the gap."], "structure": {"cell": {"a": 7.324, "b": 12.687, "c": 7.946, "beta": 107.9}, "sites": [["K", "2a", 0, 0, 0], ["K", "4g", 0, 0.3323, 0], ["Sm", "4h", 0, 0.1665, 0.5], ["Y", "2d", 0, 0.5, 0.5], ["Se", "4i", 0.2414, 0, 0.7107], ["Se", "8j", 0.2346, 0.3355, 0.7104]], "relaxed_in": "r²SCAN+rVV10", "starting_structure": "a calculated one from the Alexandria database"}, "values": {"band_gap_eV": 2.68, "gap_type": "indirect", "valence_top_at": "Γ", "conduction_bottom_at": "zone-boundary point k = (0, 1, 0)", "least_direct_gap_eV": 3.16, "least_direct_gap_at": "near k = (0, 0.85, 0)"}, "ground_state": {"method": "r²SCAN+rVV10", "program": "our DFT code", "energy_above_hull_meV_per_atom": 1, "band_gap_eV": 2.2, "magnetic_order_without_4f_moments": "none"}, "run_times": {"this_property": ["Our DFT code, HSE06 single point with band energies (12 atoms, 30 k-points, bands at 6 k-points): 3.9 min on 16 vCPUs (Intel Xeon)."]}}